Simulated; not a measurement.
{"formula": "SrGa2Ge2O8", "space_group": "P2_1/c", "property": "band gap under pressure", "method": {"name": "r²SCAN, from cells of slightly less and more volume with the shape and atoms relaxed, at 0 K", "program": "dft", "known_error": "In our tests of r²SCAN on nine mostly stiff crystals without moments, the gap's dE/d ln V was on average 1.0 eV from the measured one and its dE/dP 7 meV per GPa, though a soft crystal's error per GPa can be many times that."}, "notes": ["The remaining notes are on the crystal's structure and ground state.", "The gap in r²SCAN is typically 20 to 30% too narrow, by our tests."], "structure": {"cell": {"a": 8.592, "b": 9.694, "c": 9.214, "beta": 90.51}, "sites": [["Sr", "4e", 0.2499, 0.0869, 0.1152], ["Ga", "4e", 0.069, 0.6934, 0.0532], ["Ga", "4e", 0.4329, 0.0762, 0.7348], ["Ge", "4e", 0.0618, 0.0799, 0.7428], ["Ge", "4e", 0.4411, 0.6986, 0.0575], ["O", "4e", 0.0166, 0.0789, 0.3089], ["O", "4e", 0.0666, 0.6271, 0.6183], ["O", "4e", 0.0697, 0.1976, 0.6001], ["O", "4e", 0.2448, 0.075, 0.8292], ["O", "4e", 0.2614, 0.6348, 0.0022], ["O", "4e", 0.4243, 0.1981, 0.5843], ["O", "4e", 0.433, 0.6296, 0.6174], ["O", "4e", 0.4809, 0.0917, 0.3055]], "relaxed_in": "r²SCAN", "starting_structure": "a measured one from the Crystallography Open Database"}, "values": {"gap_slope_with_pressure_meV_per_GPa": 20.2, "gap_slope_with_log_volume_eV": -1.4, "least_direct_gap_slope_with_log_volume_eV": -1.4, "hydrostatic_bulk_modulus_GPa": 69.1}, "ground_state": {"method": "r²SCAN", "program": "dft", "energy_above_hull_meV_per_atom": 0, "band_gap_eV": 3.94, "magnetic_order": "none"}, "notes_on_the_results": {"notes": ["With 2% less and more volume (steps of 0.02 in ln V), and the shape and atoms relaxed, the pressure changes by +1.42 and −1.34 GPa, which is a bulk modulus of 69.1 GPa. Each 1% of volume changes a by 0.18%, b by 0.28% and c by 0.54%, and the angles too.", "The r²SCAN gap changes by +27 meV when squeezed and by −29 meV when stretched, so dE/d ln V is −1.40 eV and dE/dP is 20.2 meV per GPa.", "The gap stays direct, so the least direct gap has nearly the same slope."]}, "run_times": {"this_property": ["r²SCAN relaxation in a fixed cell, 9 runs (52 atoms, 54 k-points): from 35 s (2 steps) to 72 s (5 steps) on 16 vCPUs, summing to 8.1 min.", "r²SCAN single point with band energies, 3 runs (52 atoms, 16 k-points, bands at 56 k-points): 27 to 44 s each on 16 vCPUs (AMD EPYC), summing to 1.9 min.", "Together these used 2.6 vCPU-hours."]}}